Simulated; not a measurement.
{"pair": "Mg–Br", "atomic_numbers": [12, 35], "series": ["Short-range repulsion between Mg and another atom", "Short-range repulsion between Br and another atom"], "about": "The energy of two neutral atoms as they're pushed together, over that of the separate atoms in the same method. It sets how an ion scatters and slows in plasma etching, sputtering and implantation. Each value is that of the lowest electronic state found with the nuclei at rest. A real collision can be too fast to stay in that state, and can eject electrons, and in a solid the neighbours change the last few eV.", "method": "All-electron calculations in PySCF, spin-unrestricted, with scalar relativity (spin-free X2C), Gaussian nuclei, density fitting and no spin–orbit coupling. The basis is Dyall's uncontracted all-electron triple-zeta one, to which we added even-tempered diffuse functions, and d and f functions in its gaps. It has no counterpoise correction. Of the functionals, r²SCAN is the main one, and only ωB97M-V has a term for dispersion.", "search": "At each distance r²SCAN searched the spins and the numbers of filled σ, π, δ and φ orbitals, in the like double-zeta basis, with real orbitals and the symmetry C2v. It moved one electron at a time, tried the neighbouring distances' configurations and orbitals, and tried opposite spins on the two atoms. The other methods ranked up to twelve of its configurations within 2 eV of its lowest, in that basis. Its own lowest few and each of theirs were then run in the triple-zeta basis, where each method gives its lowest. They all start from r²SCAN's orbitals, so they can miss a state that it puts higher or lacks, as where Hartree–Fock would part the two spins further, or slide into another of the same symmetry. No solution's stability was tested, so one may be a saddle point, and too high. For each free atom, up to eight within 2 eV were run in every method. A d-block atom was also run from every high-spin filling of its s and d orbitals, and of their hybrids. Under about 100 eV, Hartree–Fock then made a like search of its own for the pair, and gives the lower of its two results. MP2 and CCSD(T) weren't run on that search's states.", "correlated_methods": "CCSD(T) is unrestricted MP2 in the triple-zeta basis, plus the difference between CCSD(T) and MP2 in the double-zeta one, without its highest empty orbitals. For the pair it's the lowest over the configurations that are lowest in r²SCAN, ωB97M-V or MP2. A run with an amplitude over 0.6 has broken down, and isn't counted, for the pair or for an atom. CCSD(T) also needs the same Hartree–Fock determinant in both bases. So under 100 eV it isn't given where a jump in the difference between their MP2 correlation energies suggests otherwise, as at about 0.2% of points. MP2 and CCSD(T) correlate the outer 35 of the 47 electrons, and are given only at distances where a gap still lies between those and the rest. In MP2 tests of four heavy pairs that freeze shallow shells, that raised the repulsion by up to 4% at 20 to 110 eV, and by up to 16% at a few eV.", "formulas": "ZBL, Kr–C and Molière aren't calculations of this pair. They're the general screened Coulomb formulas that simulators of sputtering and implantation use, with the last two on Firsov's screening length, as in SDTrimSP's manual (Mutzke et al., report IPP 2019-02).", "numerical_checks": "A sample of 89 pairs was searched again, about twice as widely. Atoms with open d shells are the hardest to search, and there is one such atom in 39 of those pairs, and two in 14. Of the sample's 1845 distances, the second search was over 0.05 eV lower at 5 (at worst by 0.08 eV, for Mg–La at 2.2 Å, or 4% of its energy of 2.11 eV), and the first at 4 (at worst by 0.12 eV, for Br–Zr at 2 Å, or 7.1% of its energy of -1.67 eV). At 24 test geometries of 12 pairs, a much finer grid, exact integrals on the same density, and dropping fewer nearly dependent functions each moved r²SCAN's repulsion by at most 0.004 eV, and at most 0.7%.", "lab_check": "This sort of pair hasn't been checked against measurements, which we have only for pairs of noble gases. Pairs of noble gases missed our check against 26 curves of 14 pairs, which were fitted to the scattering of fast beams between 1954 and 1974, and mostly come from one review (Leonas, Sov. Phys. Usp. 15, 266 (1973)). At the middles of those curves, from 0.4 to 78 eV, r²SCAN's closest approach is off by a mean 5.4% (the mark was 5%, the signed mean is +3.7% and the worst 13%), CCSD(T)'s by 5.4% and the ZBL formula's by 9.7%. In its changes between pairs, of a mean 0.61 Å, r²SCAN is off by 21% (the mark was a third), with the right sign in 219 of the 222 over 0.1 Å.", "doubts": ["Some of these results are doubtful; see the notes after them."], "free_atoms_in_r²SCAN": {"Mg": {"spin": 0, "highest_filled_level_eV": -4.82}, "Br": {"spin": 1, "highest_filled_level_eV": -7.75}}, "energies_eV": [{"distance_Å": 0.2, "r²SCAN": 8039.5, "LDA": 8024.0, "PBE0": 8037.0, "ωB97M-V": 8041.0, "Hartree–Fock": 8048.9, "MP2": 8042.3, "CCSD(T)": 8043.1, "ZBL": 7896.3, "Kr–C": 7948.3, "Molière": 7691.5}, {"distance_Å": 0.25, "r²SCAN": 5047.1, "LDA": 5035.1, "PBE0": 5045.5, "ωB97M-V": 5049.1, "Hartree–Fock": 5056.0, "MP2": 5049.5, "CCSD(T)": 5050.4, "ZBL": 4912.9, "Kr–C": 5002.3, "Molière": 4925.5}, {"distance_Å": 0.3, "r²SCAN": 3303.1, "LDA": 3292.7, "PBE0": 3301.7, "ωB97M-V": 3304.3, "Hartree–Fock": 3311.1, "MP2": 3304.4, "CCSD(T)": 3305.0, "ZBL": 3232.2, "Kr–C": 3330.2, "Molière": 3366.0}, {"distance_Å": 0.35, "r²SCAN": 2242.4, "LDA": 2233.4, "PBE0": 2241.0, "ωB97M-V": 2243.3, "Hartree–Fock": 2248.0, "MP2": 2243.1, "CCSD(T)": 2243.4, "ZBL": 2216.1, "Kr–C": 2306.7, "Molière": 2408.3}, {"distance_Å": 0.4, "r²SCAN": 1580.4, "LDA": 1572.5, "PBE0": 1579.1, "ωB97M-V": 1581.2, "Hartree–Fock": 1584.9, "MP2": 1580.8, "CCSD(T)": 1581.0, "ZBL": 1569.3, "Kr–C": 1646.2, "Molière": 1781.0}, {"distance_Å": 0.45, "r²SCAN": 1154.3, "LDA": 1147.2, "PBE0": 1153.2, "ωB97M-V": 1155.0, "Hartree–Fock": 1158.6, "MP2": 1154.6, "CCSD(T)": 1154.9, "ZBL": 1140.6, "Kr–C": 1203.1, "Molière": 1349.6}, {"distance_Å": 0.5, "r²SCAN": 868.0, "LDA": 861.7, "PBE0": 867.3, "ωB97M-V": 868.9, "Hartree–Fock": 872.9, "MP2": 868.5, "CCSD(T)": 869.0, "ZBL": 847.0, "Kr–C": 896.6, "Molière": 1041.5}, {"distance_Å": 0.6, "r²SCAN": 506.9, "LDA": 502.0, "PBE0": 506.6, "ωB97M-V": 507.8, "Hartree–Fock": 511.5, "MP2": 507.1, "CCSD(T)": 507.8, "ZBL": 491.5, "Kr–C": 522.1, "Molière": 644.8}, {"distance_Å": 0.7, "r²SCAN": 295.8, "LDA": 292.5, "PBE0": 295.7, "ωB97M-V": 296.6, "Hartree–Fock": 298.4, "MP2": 295.5, "CCSD(T)": 295.9, "ZBL": 300.3, "Kr–C": 319.6, "Molière": 413.5}, {"distance_Å": 0.8, "r²SCAN": 178.8, "LDA": 176.4, "PBE0": 178.9, "ωB97M-V": 179.6, "Hartree–Fock": 180.9, "MP2": 178.6, "CCSD(T)": 179.0, "ZBL": 190.7, "Kr–C": 203.2, "Molière": 271.5}, {"distance_Å": 0.9, "r²SCAN": 113.8, "LDA": 111.8, "PBE0": 113.9, "ωB97M-V": 114.5, "Hartree–Fock": 115.6, "MP2": 113.6, "CCSD(T)": 114.0, "ZBL": 124.8, "Kr–C": 133.1, "Molière": 181.4}, {"distance_Å": 1.0, "r²SCAN": 75.69, "LDA": 74.07, "PBE0": 75.85, "ωB97M-V": 76.37, "Hartree–Fock": 77.44, "MP2": 75.65, "CCSD(T)": 76.0, "ZBL": 83.59, "Kr–C": 89.27, "Molière": 122.7}, {"distance_Å": 1.1, "r²SCAN": 51.85, "LDA": 50.46, "PBE0": 52.01, "ωB97M-V": 52.45, "Hartree–Fock": 53.54, "MP2": 51.88, "CCSD(T)": 52.23, "ZBL": 57.13, "Kr–C": 60.97, "Molière": 83.9}, {"distance_Å": 1.2, "r²SCAN": 35.76, "LDA": 34.53, "PBE0": 35.89, "ωB97M-V": 36.3, "Hartree–Fock": 37.36, "MP2": 35.79, "CCSD(T)": 36.17, "ZBL": 39.73, "Kr–C": 42.24, "Molière": 57.84}, {"distance_Å": 1.3, "r²SCAN": 24.23, "LDA": 23.16, "PBE0": 24.35, "ωB97M-V": 24.73, "Hartree–Fock": 25.7, "MP2": 24.23, "CCSD(T)": 24.63, "ZBL": 28.07, "Kr–C": 29.6, "Molière": 40.16}, {"distance_Å": 1.4, "r²SCAN": 15.79, "LDA": 14.88, "PBE0": 15.91, "ωB97M-V": 16.27, "Hartree–Fock": 17.09, "MP2": 15.76, "CCSD(T)": 16.17, "ZBL": 20.11, "Kr–C": 20.93, "Molière": 28.05}, {"distance_Å": 1.5, "r²SCAN": 9.647, "LDA": 8.907, "PBE0": 9.793, "ωB97M-V": 10.14, "Hartree–Fock": 10.8, "MP2": 9.612, "CCSD(T)": 10.03, "ZBL": 14.59, "Kr–C": 14.92, "Molière": 19.69}, {"distance_Å": 1.6, "r²SCAN": 5.267, "LDA": 4.682, "PBE0": 5.439, "ωB97M-V": 5.776, "Hartree–Fock": 6.297, "MP2": 5.246, "CCSD(T)": 5.653, "ZBL": 10.72, "Kr–C": 10.7, "Molière": 13.88}, {"distance_Å": 1.8, "r²SCAN": 0.124, "LDA": -0.225, "PBE0": 0.336, "ωB97M-V": 0.662, "Hartree–Fock": 0.971, "MP2": 0.151, "CCSD(T)": 0.535, "ZBL": 5.974, "Kr–C": 5.579, "Molière": 6.982}, {"distance_Å": 2.0, "r²SCAN": -2.155, "LDA": -2.358, "PBE0": -1.922, "ωB97M-V": -1.602, "Hartree–Fock": -1.416, "MP2": -2.082, "CCSD(T)": -1.718, "ZBL": 3.459, "Kr–C": 2.954, "Molière": 3.555}, {"distance_Å": 2.2, "r²SCAN": -2.993, "LDA": -3.115, "PBE0": -2.75, "ωB97M-V": -2.437, "Hartree–Fock": -2.31, "MP2": -2.881, "CCSD(T)": -2.533, "ZBL": 2.067, "Kr–C": 1.582, "Molière": 1.828}], "closest_approach": {"about": "The turning point of a head-on collision with that energy in the centre-of-mass frame, by interpolating each method's energies.", "values": [{"energy_eV": 1, "distance_Å": {"r²SCAN": 1.752, "LDA": 1.732, "PBE0": 1.762, "ωB97M-V": 1.78, "Hartree–Fock": 1.798, "MP2": 1.753, "CCSD(T)": 1.773, "ZBL": 2.501, "Kr–C": 2.349, "Molière": 2.384}, "formulas'_errors_in_%_of_r²SCAN's_distance": {"ZBL": 42.7, "Kr–C": 34.1, "Molière": 36.1}, "of_the_methods_but_Hartree–Fock": {"spread_in_%_of_r²SCAN's_distance": 2.7, "against_ZBL": "all stop the atoms closer together"}}, {"energy_eV": 3, "distance_Å": {"r²SCAN": 1.67, "LDA": 1.653, "PBE0": 1.677, "ωB97M-V": 1.689, "Hartree–Fock": 1.704, "MP2": 1.67, "CCSD(T)": 1.684, "ZBL": 2.054, "Kr–C": 1.995, "Molière": 2.051}, "formulas'_errors_in_%_of_r²SCAN's_distance": {"ZBL": 23.0, "Kr–C": 19.5, "Molière": 22.8}, "of_the_methods_but_Hartree–Fock": {"spread_in_%_of_r²SCAN's_distance": 2.2, "against_ZBL": "all stop the atoms closer together"}}, {"energy_eV": 10, "distance_Å": {"r²SCAN": 1.493, "LDA": 1.479, "PBE0": 1.496, "ωB97M-V": 1.503, "Hartree–Fock": 1.516, "MP2": 1.493, "CCSD(T)": 1.5, "ZBL": 1.623, "Kr–C": 1.62, "Molière": 1.695}, "formulas'_errors_in_%_of_r²SCAN's_distance": {"ZBL": 8.7, "Kr–C": 8.5, "Molière": 13.5}, "of_the_methods_but_Hartree–Fock": {"spread_in_%_of_r²SCAN's_distance": 1.6, "against_ZBL": "all stop the atoms closer together"}}, {"energy_eV": 30, "distance_Å": {"r²SCAN": 1.246, "LDA": 1.236, "PBE0": 1.247, "ωB97M-V": 1.25, "Hartree–Fock": 1.259, "MP2": 1.246, "CCSD(T)": 1.25, "ZBL": 1.28, "Kr–C": 1.296, "Molière": 1.381}, "formulas'_errors_in_%_of_r²SCAN's_distance": {"ZBL": 2.8, "Kr–C": 4.0, "Molière": 10.8}, "of_the_methods_but_Hartree–Fock": {"spread_in_%_of_r²SCAN's_distance": 1.2, "against_ZBL": "all stop the atoms closer together"}}, {"energy_eV": 100, "distance_Å": {"r²SCAN": 0.931, "LDA": 0.926, "PBE0": 0.931, "ωB97M-V": 0.932, "Hartree–Fock": 0.935, "MP2": 0.93, "CCSD(T)": 0.931, "ZBL": 0.955, "Kr–C": 0.971, "Molière": 1.054}, "formulas'_errors_in_%_of_r²SCAN's_distance": {"ZBL": 2.6, "Kr–C": 4.3, "Molière": 13.2}, "of_the_methods_but_Hartree–Fock": {"spread_in_%_of_r²SCAN's_distance": 0.7, "against_ZBL": "all stop the atoms closer together"}}, {"energy_eV": 300, "distance_Å": {"r²SCAN": 0.697, "LDA": 0.695, "PBE0": 0.697, "ωB97M-V": 0.698, "Hartree–Fock": 0.699, "MP2": 0.697, "CCSD(T)": 0.697, "ZBL": 0.7, "Kr–C": 0.714, "Molière": 0.776}, "formulas'_errors_in_%_of_r²SCAN's_distance": {"ZBL": 0.4, "Kr–C": 2.3, "Molière": 11.3}, "of_the_methods_but_Hartree–Fock": {"spread_in_%_of_r²SCAN's_distance": 0.4, "against_ZBL": "all stop the atoms closer together"}}, {"energy_eV": 1000, "distance_Å": {"r²SCAN": 0.4748, "LDA": 0.4736, "PBE0": 0.4746, "ωB97M-V": 0.4749, "Hartree–Fock": 0.4756, "MP2": 0.4749, "CCSD(T)": 0.4749, "ZBL": 0.4717, "Kr–C": 0.4811, "Molière": 0.508}, "formulas'_errors_in_%_of_r²SCAN's_distance": {"ZBL": -0.7, "Kr–C": 1.3, "Molière": 7.0}, "of_the_methods_but_Hartree–Fock": {"spread_in_%_of_r²SCAN's_distance": 0.3, "against_ZBL": "all stop the atoms farther apart"}}, {"energy_eV": 3000, "distance_Å": {"r²SCAN": 0.312, "LDA": 0.3116, "PBE0": 0.312, "ωB97M-V": 0.3121, "Hartree–Fock": 0.3123, "MP2": 0.3121, "CCSD(T)": 0.3121, "ZBL": 0.3095, "Kr–C": 0.3137, "Molière": 0.3165}, "formulas'_errors_in_%_of_r²SCAN's_distance": {"ZBL": -0.8, "Kr–C": 0.6, "Molière": 1.4}, "of_the_methods_but_Hartree–Fock": {"spread_in_%_of_r²SCAN's_distance": 0.2, "against_ZBL": "all stop the atoms farther apart"}}]}, "momentum_transfer_cross_section": {"about": "The classical scattering integral of 1 − cos θ over the impact area, at that energy in the centre-of-mass frame, by our own quadrature. A calculated curve counts only where it's positive, so the pair's attraction is left out. The nuclear stopping is the energy that the moving atom loses to one at rest, integrated over the impact area, and so is that area times half its loss in a head-on collision. It's for the elements' mean masses, and leaves out electronic stopping.", "values": [{"energy_eV": 100, "area_Å²": {"r²SCAN": 3.35, "LDA": 3.3, "PBE0": 3.35, "ωB97M-V": 3.36, "Hartree–Fock": 3.39, "MP2": 3.35, "CCSD(T)": 3.35, "ZBL": 3.44, "Kr–C": 3.57, "Molière": 4.15}, "formulas'_errors_in_%_of_r²SCAN's_area": {"ZBL": 2.9, "Kr–C": 6.6, "Molière": 24.1}, "nuclear_stopping": {"Mg on Br": {"energy_in_the_laboratory_eV": 130, "eV_Å²": {"r²SCAN": 156.0, "ZBL": 161.0}}, "Br on Mg": {"energy_in_the_laboratory_eV": 429, "eV_Å²": {"r²SCAN": 513.0, "ZBL": 528.0}}}}, {"energy_eV": 300, "area_Å²": {"r²SCAN": 1.88, "LDA": 1.86, "PBE0": 1.88, "ωB97M-V": 1.88, "Hartree–Fock": 1.89, "MP2": 1.87, "CCSD(T)": 1.88, "ZBL": 1.92, "Kr–C": 2.0, "Molière": 2.37}, "formulas'_errors_in_%_of_r²SCAN's_area": {"ZBL": 2.5, "Kr–C": 6.4, "Molière": 26.3}, "nuclear_stopping": {"Mg on Br": {"energy_in_the_laboratory_eV": 391, "eV_Å²": {"r²SCAN": 262.0, "ZBL": 269.0}}, "Br on Mg": {"energy_in_the_laboratory_eV": 1286, "eV_Å²": {"r²SCAN": 863.0, "ZBL": 884.0}}}}, {"energy_eV": 1000, "area_Å²": {"r²SCAN": 0.932, "LDA": 0.927, "PBE0": 0.931, "ωB97M-V": 0.932, "Hartree–Fock": 0.936, "MP2": 0.932, "CCSD(T)": 0.932, "ZBL": 0.916, "Kr–C": 0.953, "Molière": 1.1}, "formulas'_errors_in_%_of_r²SCAN's_area": {"ZBL": -1.7, "Kr–C": 2.3, "Molière": 18.0}, "nuclear_stopping": {"Mg on Br": {"energy_in_the_laboratory_eV": 1304, "eV_Å²": {"r²SCAN": 435.0, "ZBL": 427.0}}, "Br on Mg": {"energy_in_the_laboratory_eV": 4288, "eV_Å²": {"r²SCAN": 1430.0, "ZBL": 1400.0}}}}, {"energy_eV": 3000, "area_Å²": {"r²SCAN": 0.423, "LDA": 0.421, "PBE0": 0.423, "ωB97M-V": 0.423, "Hartree–Fock": 0.424, "MP2": 0.423, "CCSD(T)": 0.423, "ZBL": 0.418, "Kr–C": 0.433, "Molière": 0.462}, "formulas'_errors_in_%_of_r²SCAN's_area": {"ZBL": -1.2, "Kr–C": 2.3, "Molière": 9.3}, "nuclear_stopping": {"Mg on Br": {"energy_in_the_laboratory_eV": 3913, "eV_Å²": {"r²SCAN": 592.0, "ZBL": 585.0}}, "Br on Mg": {"energy_in_the_laboratory_eV": 12863, "eV_Å²": {"r²SCAN": 1950.0, "ZBL": 1920.0}}}}]}, "electronic_states": {"about": "In r²SCAN. The screening is the energy as a share of the bare nuclei's repulsion. The spin is the excess of electrons with one spin over those with the other, or 2S. Where S² is well over S(S + 1), the determinant mixes several spin states, and its spin needn't be the true ground state's. Other methods' spins are given where their lowest configuration's differs. A dipole is positive if the second atom's end is. The next configuration's energy is over the lowest's, and is given only where one that was run lies within 1 eV. It has to differ in its numbers of σ, π, δ or φ electrons, or of doubly filled orbitals.", "values": [{"distance_Å": 0.2, "screening": 0.266, "electrons": "21 σ, 20 π, 6 δ", "spin": 3, "S²": 3.75, "highest_filled_level_eV": -4.63, "dipole_D": -0.38, "starts_tried": 14}, {"distance_Å": 0.25, "screening": 0.209, "electrons": "21 σ, 20 π, 6 δ", "spin": 3, "S²": 3.75, "highest_filled_level_eV": -3.9, "dipole_D": -0.21, "next_configuration_eV": 0.96, "starts_tried": 17}, {"distance_Å": 0.3, "screening": 0.164, "electrons": "22 σ, 20 π, 5 δ", "spin": 1, "S²": 0.75, "highest_filled_level_eV": -3.77, "dipole_D": 1.91, "next_configuration_eV": 0.05, "starts_tried": 20}, {"distance_Å": 0.35, "screening": 0.13, "electrons": "22 σ, 20 π, 5 δ", "spin": 1, "S²": 0.75, "highest_filled_level_eV": -3.32, "dipole_D": 2.11, "starts_tried": 15}, {"distance_Å": 0.4, "screening": 0.105, "electrons": "22 σ, 20 π, 5 δ", "spin": 1, "S²": 0.75, "highest_filled_level_eV": -2.71, "dipole_D": 2.53, "starts_tried": 14}, {"distance_Å": 0.45, "screening": 0.0859, "electrons": "22 σ, 20 π, 5 δ", "spin": 1, "S²": 0.75, "highest_filled_level_eV": -2.31, "dipole_D": 2.88, "starts_tried": 8}, {"distance_Å": 0.5, "screening": 0.0718, "electrons": "22 σ, 20 π, 5 δ", "spin": 1, "S²": 0.75, "highest_filled_level_eV": -1.93, "dipole_D": 2.9, "starts_tried": 8}, {"distance_Å": 0.6, "screening": 0.0503, "electrons": "22 σ, 20 π, 5 δ", "spin": 1, "S²": 0.75, "highest_filled_level_eV": -0.98, "dipole_D": 1.55, "next_configuration_eV": 0.23, "starts_tried": 8}, {"distance_Å": 0.7, "screening": 0.0342, "electrons": "23 σ, 20 π, 4 δ", "spin": 1, "S²": 0.76, "highest_filled_level_eV": -2.23, "dipole_D": 2.01, "next_configuration_eV": 0.6, "starts_tried": 8}, {"distance_Å": 0.8, "screening": 0.0237, "electrons": "23 σ, 20 π, 4 δ", "spin": 1, "S²": 0.76, "highest_filled_level_eV": -2.59, "dipole_D": 2.05, "starts_tried": 8}, {"distance_Å": 0.9, "screening": 0.0169, "electrons": "23 σ, 20 π, 4 δ", "spin": 1, "S²": 0.76, "highest_filled_level_eV": -2.77, "dipole_D": 1.88, "starts_tried": 8}, {"distance_Å": 1.0, "screening": 0.0125, "electrons": "23 σ, 20 π, 4 δ", "spin": 1, "S²": 0.76, "highest_filled_level_eV": -2.93, "dipole_D": 1.66, "starts_tried": 6}, {"distance_Å": 1.1, "screening": 0.00943, "electrons": "23 σ, 20 π, 4 δ", "spin": 1, "S²": 0.75, "highest_filled_level_eV": -3.13, "dipole_D": 1.3, "starts_tried": 6}, {"distance_Å": 1.2, "screening": 0.00709, "electrons": "23 σ, 20 π, 4 δ", "spin": 1, "S²": 0.75, "highest_filled_level_eV": -3.39, "dipole_D": 0.82, "starts_tried": 6}, {"distance_Å": 1.3, "screening": 0.00521, "electrons": "23 σ, 20 π, 4 δ", "spin": 1, "S²": 0.75, "highest_filled_level_eV": -3.65, "dipole_D": 0.35, "starts_tried": 6}, {"distance_Å": 1.4, "screening": 0.00365, "electrons": "23 σ, 20 π, 4 δ", "spin": 1, "S²": 0.75, "highest_filled_level_eV": -3.87, "dipole_D": -0.01, "starts_tried": 6}, {"distance_Å": 1.5, "screening": 0.00239, "electrons": "23 σ, 20 π, 4 δ", "spin": 1, "S²": 0.75, "highest_filled_level_eV": -4.03, "dipole_D": -0.27, "starts_tried": 6}, {"distance_Å": 1.6, "screening": 0.00139, "electrons": "23 σ, 20 π, 4 δ", "spin": 1, "S²": 0.75, "highest_filled_level_eV": -4.16, "dipole_D": -0.51, "starts_tried": 6}, {"distance_Å": 1.8, "screening": 3.68e-05, "electrons": "23 σ, 20 π, 4 δ", "spin": 1, "S²": 0.75, "highest_filled_level_eV": -4.39, "dipole_D": -1.05, "starts_tried": 6}, {"distance_Å": 2.0, "screening": -0.000713, "electrons": "23 σ, 20 π, 4 δ", "spin": 1, "S²": 0.75, "highest_filled_level_eV": -4.64, "dipole_D": -1.76, "starts_tried": 6}, {"distance_Å": 2.2, "screening": -0.00109, "electrons": "23 σ, 20 π, 4 δ", "spin": 1, "S²": 0.75, "highest_filled_level_eV": -4.9, "dipole_D": -2.61, "starts_tried": 6}]}, "convergence_with_the_basis": [{"distance_Å": 0.3, "r²SCAN_eV": {"double_zeta": 3337.1, "triple_zeta": 3303.1, "quadruple_zeta": 3300.7}, "triple_over_quadruple_in_%": 0.1}, {"distance_Å": 0.7, "r²SCAN_eV": {"double_zeta": 297.2, "triple_zeta": 295.8, "quadruple_zeta": 295.6}, "triple_over_quadruple_in_%": 0.1}, {"distance_Å": 1.2, "r²SCAN_eV": {"double_zeta": 35.93, "triple_zeta": 35.76, "quadruple_zeta": 35.71}, "triple_over_quadruple_in_%": 0.1}, {"distance_Å": 1.6, "r²SCAN_eV": {"double_zeta": 5.279, "triple_zeta": 5.267, "quadruple_zeta": 5.262}, "triple_over_quadruple_in_%": 0.1}], "against_VASP": {"about": "How close VASP's PAW files can come. These are other runs than those above: r²SCAN without spin and with Fermi smearing of 0.3 eV, for the pair and its atoms, so that both codes treat spin and occupations alike. The values are free energies. VASP had its PBE-made files, a cubic box of 11 Å and the stated cutoff. Its error is against PySCF with all electrons, and includes those of its frozen cores, its overlapping spheres, its cutoff and its box, and that of PySCF's basis. The box's reached 3.5% in tests with Cs, at 3 eV. VASP's error is given as a percentage only where the all-electron repulsion is over 3 eV. A null is a run that didn't converge or finish, as VASP's may not where its spheres overlap far.", "values": [{"distance_Å": 0.8, "all_electrons_eV": 179.1, "VASP_eV": {"Mg and Br at 400 eV": 114.0, "Mg_pv and Br at 500 eV": 145.1, "Mg_sv_GW and Br_GW at 900 eV": 137.2}, "error_in_%": {"Mg and Br at 400 eV": -36.4, "Mg_pv and Br at 500 eV": -19.0, "Mg_sv_GW and Br_GW at 900 eV": -23.4}}, {"distance_Å": 0.9, "all_electrons_eV": 114.1, "VASP_eV": {"Mg and Br at 400 eV": 87.76, "Mg_pv and Br at 500 eV": 96.32, "Mg_sv_GW and Br_GW at 900 eV": 90.11}, "error_in_%": {"Mg and Br at 400 eV": -23.1, "Mg_pv and Br at 500 eV": -15.6, "Mg_sv_GW and Br_GW at 900 eV": -21.0}}, {"distance_Å": 1.0, "all_electrons_eV": 76.0, "VASP_eV": {"Mg and Br at 400 eV": 67.45, "Mg_pv and Br at 500 eV": 67.06, "Mg_sv_GW and Br_GW at 900 eV": 63.57}, "error_in_%": {"Mg and Br at 400 eV": -11.2, "Mg_pv and Br at 500 eV": -11.8, "Mg_sv_GW and Br_GW at 900 eV": -16.4}}, {"distance_Å": 1.1, "all_electrons_eV": 52.15, "VASP_eV": {"Mg and Br at 400 eV": 50.87, "Mg_pv and Br at 500 eV": 48.37, "Mg_sv_GW and Br_GW at 900 eV": 46.86}, "error_in_%": {"Mg and Br at 400 eV": -2.5, "Mg_pv and Br at 500 eV": -7.3, "Mg_sv_GW and Br_GW at 900 eV": -10.1}}, {"distance_Å": 1.2, "all_electrons_eV": 36.06, "VASP_eV": {"Mg and Br at 400 eV": 36.91, "Mg_pv and Br at 500 eV": 35.02, "Mg_sv_GW and Br_GW at 900 eV": 34.51}, "error_in_%": {"Mg and Br at 400 eV": 2.4, "Mg_pv and Br at 500 eV": -2.9, "Mg_sv_GW and Br_GW at 900 eV": -4.3}}, {"distance_Å": 1.3, "all_electrons_eV": 24.55, "VASP_eV": {"Mg and Br at 400 eV": 25.54, "Mg_pv and Br at 500 eV": 24.65, "Mg_sv_GW and Br_GW at 900 eV": 24.43}, "error_in_%": {"Mg and Br at 400 eV": 4.0, "Mg_pv and Br at 500 eV": 0.4, "Mg_sv_GW and Br_GW at 900 eV": -0.5}}, {"distance_Å": 1.4, "all_electrons_eV": 16.13, "VASP_eV": {"Mg and Br at 400 eV": 16.78, "Mg_pv and Br at 500 eV": 16.49, "Mg_sv_GW and Br_GW at 900 eV": 16.3}, "error_in_%": {"Mg and Br at 400 eV": 4.0, "Mg_pv and Br at 500 eV": 2.3, "Mg_sv_GW and Br_GW at 900 eV": 1.1}}, {"distance_Å": 1.5, "all_electrons_eV": 10.0, "VASP_eV": {"Mg and Br at 400 eV": 10.35, "Mg_pv and Br at 500 eV": 10.29, "Mg_sv_GW and Br_GW at 900 eV": 10.11}, "error_in_%": {"Mg and Br at 400 eV": 3.5, "Mg_pv and Br at 500 eV": 2.9, "Mg_sv_GW and Br_GW at 900 eV": 1.1}}, {"distance_Å": 1.6, "all_electrons_eV": 5.639, "VASP_eV": {"Mg and Br at 400 eV": 5.803, "Mg_pv and Br at 500 eV": 5.799, "Mg_sv_GW and Br_GW at 900 eV": 5.682}, "error_in_%": {"Mg and Br at 400 eV": 2.9, "Mg_pv and Br at 500 eV": 2.8, "Mg_sv_GW and Br_GW at 900 eV": 0.7}}, {"distance_Å": 1.8, "all_electrons_eV": 0.513, "VASP_eV": {"Mg and Br at 400 eV": 0.537, "Mg_pv and Br at 500 eV": 0.556, "Mg_sv_GW and Br_GW at 900 eV": 0.518}}, {"distance_Å": 2.0, "all_electrons_eV": -1.757, "VASP_eV": {"Mg and Br at 400 eV": -1.763, "Mg_pv and Br at 500 eV": -1.742, "Mg_sv_GW and Br_GW at 900 eV": -1.761}}]}, "notes_on_the_results": {"doubts": ["At 0.6 Å the outermost electron's level is bound by under 1 eV, if at all, so the basis may hold it too tightly."]}, "run_times": ["a free atom's levels in PySCF, in r²SCAN and then Hartree–Fock, to choose its frozen core, 2 runs (1 atoms): 2 to 5 s each on 16 vCPUs (AMD EPYC).", "all-electron runs of a free atom in PySCF: a search of its configurations in r²SCAN, and then LDA, PBE0, ωB97M-V, Hartree–Fock, MP2 and CCSD(T), 2 runs (1 atoms): 10 to 24 s each on 16 vCPUs (AMD EPYC).", "all-electron runs of the pair at each distance in PySCF: a search of its configurations in r²SCAN, and then LDA, PBE0, ωB97M-V, Hartree–Fock, MP2 and CCSD(T) (2 atoms): 1,471 s on 32 vCPUs (AMD EPYC).", "a search of the pair's configurations, in all-electron Hartree–Fock in PySCF (2 atoms): 127 s on 16 vCPUs (AMD EPYC).", "all-electron r²SCAN single points without spin in PySCF, of the pair and its atoms (2 atoms): 43 s on 16 vCPUs (AMD EPYC)."]}